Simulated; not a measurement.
{"formula": "NaAsSe3", "space_group": "P2_1", "property": "band gap", "method": {"name": "HSE06, without phonons or spin–orbit coupling, but for the values that name the coupling", "program": "dft", "known_error": "In our tests on 150 semiconductors to which it gave 1 to 4 eV, HSE06 missed the measured gap by 0.3 eV on average, and was up to about 1 eV too narrow in ionic ones."}, "notes": ["HSE06's band edges were sought on its k-mesh, at points where the ground state's bands lie at or near their edges, and where its own levels pointed to a narrower gap. So a place that symmetry doesn't fix is usually taken from those bands, and is only rough.", "Coordinates of k are in the reciprocal axes of the conventional cell."], "structure": {"cell": {"a": 5.392, "b": 5.707, "c": 8.755, "beta": 92.6}, "sites": [["Na", "2a", 0.1082, 0, 0.3532], ["As", "2a", 0.3257, 0.8837, 0.906], ["Se", "2a", 0.1052, 0.5029, 0.336], ["Se", "2a", 0.2883, 0.3047, 0.9457], ["Se", "2a", 0.4788, 0.8711, 0.6485]], "relaxed_in": "r²SCAN+rVV10", "starting_structure": "a calculated one from the Alexandria database"}, "values": {"band_gap_eV": 1.41, "gap_type": "indirect", "valence_top_at": "near k = (0.43, 0.38, −0.33)", "conduction_bottom_at": "zone-boundary point k = (0.5, 0, 0)", "least_direct_gap_eV": 1.48, "least_direct_gap_at": "zone-boundary point k = (0.5, 0, 0)", "band_gap_with_spin_orbit_eV": 1.36}, "ground_state": {"method": "r²SCAN+rVV10", "program": "dft", "energy_above_hull_meV_per_atom": 93, "band_gap_eV": 0.92, "magnetic_order": "none"}, "notes_on_the_results": {"notes": ["The gap with spin–orbit coupling is HSE06's, less the 0.05 eV that the coupling takes from the gap in r²SCAN on this structure."]}, "run_times": {"this_property": ["HSE06 single point with band energies (10 atoms, 60 k-points, bands at 8 k-points): 55 s on 16 vCPUs (Intel Xeon).", "r²SCAN single point, 2 runs (10 atoms): 12 s (36 k-points) and 36 s (150 k-points) on 4 vCPUs (Intel Xeon).", "r²SCAN single point with band energies, 4 runs (10 atoms, 36 k-points): from 21 s (bands at 17 k-points) to 44 s (bands at 66 k-points) on 4 vCPUs (Intel Xeon), summing to 1.9 min.", "r²SCAN+SOC single point with band energies (10 atoms, 36 k-points, with a search for the band edges over many further k-points): 84 s on 16 vCPUs (Intel Xeon).", "Together these used 48 vCPU-minutes.", "Of these, the runs added for a study of the band edges with spin–orbit coupling (methods run: r²SCAN, r²SCAN+SOC) used 33 vCPU-minutes.", "A calculation may also rest on runs that weren't added for it."]}}